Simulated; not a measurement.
{"formula": "VSbS3", "space_group": "Pnma", "property": "magnetic ordering temperature, exchange couplings and magnons", "method": {"name": "r²SCAN+rVV10 fit to collinear orders' energies, with a classical Monte Carlo", "program": "The DFT code and UppASD 6.0.2", "known_error": "On insulators in our tests, it came within a quarter of the measured ordering temperature for 8 of 17, and was mostly too high."}, "notes": ["The couplings are from the energies of collinear orders, with the relaxed crystal held. 12 runs were made, in cells of up to 40 atoms. The k-meshes have 24 to 48 points.", "The Curie–Weiss temperature is much rougher than an ordering temperature, and can have the wrong sign where couplings compete.", "A coupling's neighbours are the number of such pairs that an atom of its first site has, on average.", "With the same couplings, quantum spins S would have mean-field and Curie–Weiss temperatures (S + 1)/S times as large as these classical ones.", "The values leave out spin–orbit coupling.", "The remaining notes are on the crystal's structure and ground state.", "Without a U, the gap in r²SCAN+rVV10 of a compound with moments on an open d shell can be several times too narrow.", "r²SCAN+rVV10 can choose the wrong magnetic order, or give one to a crystal that really has none."], "caution": "Some of these results are doubtful; see the notes after them.", "values": {"curie_temperature_K": 189, "mean_field_temperature_K": 1060, "curie_weiss_temperature_K": 1060, "model_keeps_the_order": true, "magnon_bandwidth_meV": 467, "spin_wave_stiffness_meV_Å2": 119, "exchange_stiffness_pJ_per_m": 0.93, "mean_spins_with_what_they_induce_μB": {"V": 2.0}, "chief_couplings": [{"pair": "V–V", "distance_Å": 3.09, "neighbours": 2, "J_meV": 115.0}, {"pair": "V–V", "distance_Å": 3.65, "neighbours": 2, "J_meV": 19.7}, {"pair": "V–V", "distance_Å": 7.21, "neighbours": 4, "J_meV": 0.9}]}, "structure": {"cell": {"a": 8.423, "b": 3.649, "c": 13.388}, "sites": [["V", "4c", 0.1339, 0.25, 0.0393], ["Sb", "4c", 0.0236, 0.25, 0.6518], ["S", "4c", 0.0134, 0.25, 0.8862], ["S", "4c", 0.175, 0.25, 0.4904], ["S", "4c", 0.285, 0.25, 0.2016]], "relaxed_in": "r²SCAN+rVV10", "starting_structure": "a calculated one from the Alexandria database"}, "ground_state": {"method": "r²SCAN+rVV10", "program": "dft", "energy_above_hull_meV_per_atom": 0, "magnetic_order": "ferromagnetic"}, "notes_on_the_results": {"notes": ["They are fitted to E = −Σ J e·e over pairs of unit vectors, so a positive J favours parallel spins. There are 5 couplings, out to 7.2 Å, which take in those of longer bonds. Of the couplings, 2 are too small to tell from none, and taken as none. The fit has no separate term for one bond within that reach, at 6.01 Å, so its coupling is either missing or taken in by others. The model lacks a coupling between spins two steps apart along a row of neighbours, at 7.3 Å, which no order in a merely doubled cell can show. The fit misses the energies by 1.2 meV per spin, where those energies span 230 meV per spin.", "All of one atom's couplings add up to: V +273 meV.", "In the model this order is stable against every small turn, so no spiral, canting or other order lies lower. But the coupling that the model lacks, two steps along a row, can turn such an order into a spiral, and usually lowers the ordering temperature. So a spiral isn't ruled out for the crystal.", "In one direction its order has next to no stiffness, since its layers or chains are hardly coupled or since couplings cancel, and a lone layer or chain of such spins never quite orders. So the Monte Carlo's figure is only an estimate: the temperature at which the order spreads across the finite sample that was simulated, or across one of its layers. Whether and where the real crystal orders would depend on its anisotropy and on quantum fluctuations, which are left out.", "The magnons are from linear spin-wave theory without anisotropy. Their stiffness is the geometric mean of three principal values that run from 32 to 650 meV Å²."]}, "run_times": {"this_property": ["r²SCAN+rVV10 single point, 12 runs (spin-polarised): from 10 s (20 atoms, 48 k-points) to 25 s (40 atoms, 32 k-points) on 16 vCPUs (AMD EPYC), summing to 3.8 min.", "UppASD, classical Heisenberg Monte Carlo temperature scan with the model's ground state and spin waves (4 spins and 16 couplings per cell, supercells of some thousands of spins): 19 s on 16 vCPUs (AMD EPYC).", "Together these used 66 vCPU-minutes."]}}